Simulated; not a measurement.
{"formula": "Ca8RhAu2", "space_group": "C2/m", "property": "plasma frequency and Fermi velocity", "method": {"name": "r²SCAN", "program": "The DFT code and BoltzTraP2 26.3.1", "known_error": "In our tests on 28 metals, its plasma frequencies missed the measured ones by 13% in the median and were mostly too high, most of all in the magnets Fe and FeSn, at 1.7 and 2.6 times the measured."}, "notes": ["BoltzTraP2 interpolated the bands from 3946 irreducible k-points. The sums over the Fermi surface are at 300 K, without spin–orbit coupling. The plasma frequency is Drude's, unscreened. All electrons are taken to have one mean free path λ, which isn't calculated. Correlations that make electrons heavier are left out."], "structure": {"cell": {"a": 18.635, "b": 5.056, "c": 7.177, "beta": 106.82}, "sites": [["Ca", "4i", 0.0903, 0, 0.4251], ["Ca", "4i", 0.162, 0, 0.9622], ["Ca", "4i", 0.2906, 0, 0.6841], ["Ca", "4i", 0.4669, 0, 0.1905], ["Rh", "2a", 0, 0, 0], ["Au", "4i", 0.3146, 0, 0.2904]], "relaxed_in": "r²SCAN", "starting_structure": "a calculated one from the Alexandria database"}, "values": {"plasma_frequency_eV": 2.89, "rms_fermi_velocity_1e5_m_per_s": 3.25, "resistivity_times_mean_free_path_1e-16_ohm_m2": 21.2, "lowest_plasma_frequency_eV": 2.58, "highest_plasma_frequency_eV": 3.04, "resistivity_times_mean_free_path_along_best_axis_1e-16_ohm_m2": 19.5, "resistivity_times_mean_free_path_along_worst_axis_1e-16_ohm_m2": 25.2}, "ground_state": {"method": "r²SCAN", "program": "dft", "energy_above_hull_meV_per_atom": 73, "magnetic_order": "none"}, "notes_on_the_results": {"notes": ["The plasma frequency is 3.04 eV at 16° from the normal to the ab plane, 3.02 along b and 2.58 at 16° from a, with a root mean square of 2.89. On their own k-mesh, these sums have 0.89 states per eV and atom at the Fermi level.", "The resistivity times λ is 19.5 × 10⁻¹⁶ Ω m² at 4° from the normal to the ab plane, 19.9 along b and 25.2 at 4° from a, with a harmonic mean of 21.2."]}, "run_times": {"this_property": ["r²SCAN single point with band energies, 11 runs (11 atoms, 160 k-points): from 10 s (bands at 70 k-points) to 2.2 min (bands at 1,403 k-points) on 16 vCPUs, summing to 8.0 min.", "BoltzTraP2, band interpolation and Boltzmann transport, 4 runs (11 atoms): from 2 s (6 bands, 70 irreducible k-points) to 8 s (7 bands, 1,403 irreducible k-points) on 4 vCPUs (Intel Xeon), summing to 15 s.", "BoltzTraP2, band interpolation and Boltzmann transport (11 atoms, 7 bands, 3,946 irreducible k-points): 45 s on 32 vCPUs (Intel Xeon).", "Together these used 2.5 vCPU-hours."]}}